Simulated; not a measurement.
{"material": "Im-3m Cs(100) on Pnma SrNbO₃(010)", "family": "joints between two conductors", "design": {"substrate": "SrNbO3", "film": "Cs", "fit": 1}, "method": "One abrupt interface between two stoichiometric slabs in vacuum, at 0 K, with the film strained to the substrate. Indices are on the axes of each space group's standard setting. Each crystal was relaxed beforehand in r²SCAN+rVV10 in VASP. The learned potential PET-MAD ranked its faces and endings, and with D3 chose the arrangement, and but for magnetic metals and some other magnets set the film's thinning and inner displacements and each slab's far face, which DFT holds as they are. r²SCAN+rVV10 in our DFT code (PAW, 480 eV, dipole correction) relaxed up to 6 Å on each side of the interface, and the same atoms of each slab alone, for up to three pairs of endings. The values are those of the pair with the highest work of separation less the cost of its two cuts, which is the potential's less what the bare slabs gain in DFT.", "check_against_measurements": {"summary": "The works were compared with published values for 30 pairs. The 6 pairs of solid elements, whose values rest on estimated surface energies, were 0.27 J/m² off (root mean square), but the 24 of a metal on a carbide, nitride or boride, mostly measured as liquid drops and then raised by 28% (the median by which the solid metals' calculated surface energies exceed their liquids' measured surface tensions), were 1.3 J/m² too high on average, and their differences hardly beat predicting none (1.15 against 1.26 J/m²). The work functions of 41 faces, nearly all of elements, were 0.31 eV off, and 0.11 eV too low on average. Works between other compounds, and the distance, are unchecked. About a fifth of the library was added after this comparison: most of its magnets, ordered alloys and semimetals, every crystal of over 24 atoms, and those with Pr, Nd or a noble gas.", "properties": {"work of separation": {"bar": "missed, with an error in a change of 1.18 J/m², against a bar of 0.45 and 1.44 for predicting no change", "least_change_taken_as_resolved": "1.45 J/m²"}, "contact potential": {"bar": "missed, with an error in a change of 0.41 eV, against a bar of 0.30 and 0.82 for predicting no change", "least_change_taken_as_resolved": "0.45 eV"}}}, "warnings": ["SrNbO₃ is taken to have no magnetic order, and so has no spin here, whether or not r²SCAN would give it a moment.", "Nothing tests how far the two crystals would react in time, or whether this interface could be grown. Other faces, endings or oxygen contents can give very different values."], "caution": "Some of these results are doubtful; see the notes after them.", "substrate": {"formula": "SrNbO3", "space_group": "Pnma", "lattice_lengths_A": [5.676, 8.051, 5.684], "face": "(010)", "cells_in_the_ending": 1, "outer_planes_before_relaxing": "Nb₂O₄, Sr₂O₂ at 2.1 Å", "on_the_relaxed_bare_face": "each element's outermost atom lies at a depth of 0.0 Å for O, 0.1 Å for Nb and 1.9 Å for Sr", "bare_work_function_eV": 1.97}, "film": {"formula": "Cs", "space_group": "Im-3m", "lattice_lengths_A": [6.161, 6.161, 6.161], "face": "(100)", "cells_in_the_ending": 1, "outer_planes_before_relaxing": "Cs, Cs at 3.1 Å", "note": "The lattice lengths are the unstrained crystal's, and the bare levels the strained film's.", "bare_work_function_eV": 2.02}, "fit": "4 cells of Cs(100) on 5 of SrNbO₃(010), with [010] along [201], in 161.3 Å² and 166 atoms; the film is strained by +3.1% and +3.0% in the plane and +0.0% along its normal", "values": {"work_of_separation_J_per_m2": 0.66, "shortest_distance_across_A": 3.07, "contact_potential_eV": 0.04}, "standard_errors": {}, "definitions": {"work_of_separation_J_per_m2": "The energy to part the interface into two relaxed slabs, with the film still strained.", "shortest_distance_across_A": "The shortest distance between an atom of the substrate and one of the film.", "contact_potential_eV": "The film's work function less the substrate's, on the bare faces that join."}, "search": ["the learned potential PET-MAD, with D3's dispersion, relaxed 32 placings of 2 pairs of endings, and has a work of separation of 0.57 J/m² for this one", "SrNbO₃ ends, before relaxing and in one cell of its face, in Nb₂O₄, Sr₂O₂ at 2.1 Å"], "other_endings": ["in the same DFT with SrNbO₃ ending in Sr₂O₂, Nb₂O₄ at 2.0 Å, which ranks 0.40 J/m² behind: contact potential −0.37 eV and work of separation 0.25 J/m², with a bare work function of 2.39 eV for SrNbO₃ and Cs–O nearest across (its joined cell's furthest atom, of Cs, moved 0.98 Å; less sure, for a slab that may have changed form)"], "bonding": "shortest distance across 3.07 Å (Cs–O, the film's atom first); contacts within 1.17 times their covalent radii and 0.7 Å of both atoms' shortest: Cs–O 19.8 per nm² at 3.07–3.25 Å, Cs–Nb 10.5 per nm² at 3.69–3.77 Å", "structure": {"cell_A": [[-11.352, 5.684, 0.0], [-5.676, -11.368, 0.0], [0.0, 0.0, 33.6]], "symbols": "Sr Sr O O O O Nb Nb O O Sr Sr O O O O Nb Nb O O Sr Sr O O O O Nb Nb O O Sr Sr O O O O Nb Nb O O Sr Sr O O O O Nb Nb O O Sr Sr O O O O Nb Nb O O Sr Sr O O O O Nb Nb O O Sr Sr O O O O Nb Nb O O Sr Sr O O O O Nb Nb O O Sr Sr O O O O Nb Nb O O Sr Sr O O O O Nb Nb O O Sr Sr O O O O Nb Nb O O Sr Sr O O O O Nb Nb O O Sr Sr O O O O Nb Nb O O Sr Sr O O O O Nb Nb O O Cs Cs Cs Cs Cs Cs Cs Cs Cs Cs Cs Cs Cs Cs Cs Cs", "substrate_atoms": 150, "positions_from_the_learned_potential_A": [[-5.83, -2.94, 7.15], [-8.66, 0.09, 7.14], [-8.43, -3.13, 6.98], [-11.29, -5.41, 6.98], [-7.25, -1.28, 8.82], [-10.08, -1.56, 8.82], [-11.37, -5.69, 8.97], [-8.53, -2.83, 8.97], [-9.8, -4.4, 9.16], [-6.96, -4.12, 9.17], [-11.27, -2.85, 11.05], [-8.43, -5.68, 11.04], [-8.55, -2.63, 10.99], [-5.7, -0.21, 10.99], [-6.95, -4.12, 12.89], [-9.79, -4.41, 12.88], [-8.51, -2.83, 13.01], [-11.36, -5.69, 13.01], [-10.09, -1.57, 13.12], [-7.25, -1.27, 13.13], [-5.72, -2.81, 15.14], [-8.56, -0.01, 15.14], [-8.52, -2.94, 15.0], [-11.4, -5.54, 15.0], [-7.13, -1.41, 17.03], [-9.96, -1.41, 17.03], [-11.39, -5.66, 16.97], [-8.56, -2.85, 16.98], [-9.98, -4.25, 17.04], [-7.13, -4.26, 17.04], [-5.83, 2.75, 7.15], [-14.33, -5.59, 7.14], [-8.43, 2.55, 6.98], [-11.29, 0.28, 6.98], [-12.92, -6.96, 8.82], [-10.08, 4.12, 8.82], [-11.37, -0.01, 8.97], [-8.53, 2.85, 8.97], [-9.8, 1.28, 9.16], [-6.96, 1.56, 9.17], [-11.27, 2.84, 11.05], [-8.43, 0.01, 11.04], [-8.55, 3.05, 10.99], [-11.38, -5.9, 10.99], [-6.95, 1.56, 12.87], [-9.79, 1.28, 12.89], [-8.51, 2.85, 13.01], [-11.35, -0.01, 13.01], [-10.08, 4.12, 13.15], [-12.92, -6.96, 13.12], [-5.73, 2.85, 15.13], [-14.23, -5.67, 15.12], [-8.46, 2.69, 15.0], [-11.35, 0.09, 15.0], [-12.8, -7.09, 17.01], [-9.96, 4.28, 16.92], [-11.39, 0.03, 16.98], [-8.56, 2.85, 16.97], [-9.97, 1.43, 17.04], [-7.13, 1.43, 17.15], [-11.5, 2.75, 7.15], [-2.98, 0.09, 7.14], [-2.75, -3.13, 6.98], [-5.61, -5.41, 6.98], [-1.57, -1.28, 8.82], [-4.41, -1.56, 8.82], [-5.69, -5.69, 8.97], [-2.85, -2.83, 8.97], [-4.13, -4.4, 9.16], [-12.64, 1.56, 9.17], [-5.59, -2.85, 11.05], [-14.11, 0.01, 11.04], [-2.87, -2.63, 10.99], [-11.38, 5.47, 10.99], [-12.63, 1.56, 12.89], [-4.12, -4.4, 12.85], [-2.84, -2.84, 13.01], [-5.67, -5.69, 13.01], [-4.41, -1.57, 13.14], [-1.57, -1.28, 13.15], [-11.41, 2.84, 15.14], [-2.9, -0.0, 15.12], [-2.89, -3.0, 15.0], [-5.62, -5.53, 15.0], [-1.46, -1.41, 16.92], [-4.29, -1.41, 17.03], [-5.72, -5.65, 16.97], [-2.87, -2.85, 16.97], [-4.3, -4.25, 17.13], [-12.81, 1.43, 17.05], [-5.83, -8.62, 7.15], [-8.66, -5.59, 7.14], [-8.43, -8.81, 6.98], [-5.61, 0.28, 6.98], [-7.25, -6.96, 8.82], [-10.08, -7.25, 8.82], [-5.69, -0.01, 8.97], [-8.53, -8.52, 8.97], [-4.13, 1.28, 9.16], [-6.96, -9.8, 9.17], [-11.27, -8.53, 11.05], [-2.76, 0.01, 11.04], [-8.55, -8.32, 10.99], [-5.7, -5.9, 10.99], [-6.96, -9.81, 12.85], [-4.12, 1.28, 12.87], [-8.51, -8.52, 13.01], [-5.68, -0.0, 13.02], [-10.08, -7.25, 13.15], [-7.24, -6.96, 13.15], [-5.72, -8.51, 15.12], [-8.57, -5.67, 15.14], [-8.5, -8.72, 15.0], [-5.68, 0.14, 15.03], [-7.12, -7.1, 16.92], [-9.97, -7.1, 16.92], [-5.72, 0.03, 17.03], [-8.55, -8.52, 16.97], [-4.29, 1.44, 17.13], [-7.13, -9.94, 17.13], [-11.5, -2.94, 7.15], [-2.98, -5.59, 7.14], [-14.1, -3.13, 6.98], [-5.61, -11.09, 6.98], [-12.92, -1.28, 8.82], [-4.41, -7.25, 8.82], [-0.02, -0.01, 8.97], [-14.21, -2.83, 8.97], [-15.48, -4.4, 9.16], [-12.64, -4.12, 9.17], [-5.59, -8.53, 11.05], [-14.11, -5.68, 11.04], [-14.22, -2.63, 10.99], [-11.38, -0.21, 10.99], [-12.63, -4.12, 12.87], [-15.47, -4.41, 12.88], [-14.19, -2.84, 13.02], [-11.35, 5.68, 13.01], [-4.4, -7.25, 13.13], [-12.92, -1.27, 13.13], [-11.41, -2.81, 15.14], [-2.89, -5.69, 15.14], [-14.19, -2.97, 15.03], [-5.68, -11.18, 15.0], [-12.8, -1.41, 17.03], [-4.29, -7.09, 17.03], [-0.04, 0.02, 16.97], [-14.23, -2.84, 17.03], [-15.65, -4.25, 17.13], [-12.81, -4.26, 17.14], [-12.82, -7.1, 26.62], [-11.4, 2.84, 23.54], [-8.74, 0.21, 19.53], [-5.91, -3.01, 19.52], [-7.15, -9.94, 26.62], [-5.73, 0.0, 23.54], [-2.71, -0.19, 19.5], [-14.06, 0.18, 19.52], [-9.98, -1.42, 26.62], [-14.24, -2.84, 23.54], [-11.22, -3.03, 19.53], [-11.22, -8.35, 19.49], [-4.31, -4.26, 26.62], [-8.57, -5.68, 23.54], [-5.9, -8.32, 19.5], [-14.43, -5.86, 19.5]], "relaxed_positions_A": [[-5.83, -2.94, 7.15], [-8.66, 0.09, 7.14], [-8.43, -3.13, 6.98], [-11.29, -5.41, 6.98], [-7.25, -1.28, 8.82], [-10.08, -1.56, 8.82], [-11.37, -5.69, 8.97], [-8.53, -2.83, 8.97], [-9.8, -4.4, 9.16], [-6.96, -4.12, 9.17], [-11.27, -2.85, 11.05], [-8.43, -5.68, 11.04], [-8.55, -2.63, 10.99], [-5.7, -0.21, 10.99], [-6.94, -4.1, 12.92], [-9.77, -4.43, 12.92], [-8.51, -2.83, 13.02], [-11.36, -5.69, 13.02], [-10.11, -1.6, 13.11], [-7.26, -1.24, 13.12], [-5.71, -2.82, 15.15], [-8.54, -0.01, 15.15], [-8.51, -2.91, 15.02], [-11.43, -5.54, 15.02], [-7.13, -1.41, 17.03], [-9.97, -1.42, 17.02], [-11.37, -5.67, 16.98], [-8.56, -2.87, 16.99], [-9.97, -4.26, 17.04], [-7.13, -4.26, 17.04], [-5.83, 2.75, 7.15], [-14.33, -5.59, 7.14], [-8.43, 2.55, 6.98], [-11.29, 0.28, 6.98], [-12.92, -6.96, 8.82], [-10.08, 4.12, 8.82], [-11.37, -0.01, 8.97], [-8.53, 2.85, 8.97], [-9.8, 1.28, 9.16], [-6.96, 1.56, 9.17], [-11.27, 2.84, 11.05], [-8.43, 0.01, 11.04], [-8.55, 3.05, 10.99], [-11.38, -5.9, 10.99], [-6.93, 1.58, 12.88], [-9.77, 1.26, 12.92], [-8.51, 2.85, 13.02], [-11.35, -0.02, 13.02], [-10.1, 4.1, 13.17], [-12.94, -6.94, 13.11], [-5.73, 2.83, 15.14], [-14.23, -5.67, 15.13], [-8.42, 2.69, 15.02], [-11.34, 0.06, 15.02], [-12.81, -7.09, 17.0], [-9.97, 4.27, 16.89], [-11.39, 0.03, 16.99], [-8.58, 2.84, 16.98], [-9.96, 1.43, 17.03], [-7.13, 1.42, 17.13], [-11.5, 2.75, 7.15], [-2.98, 0.09, 7.14], [-2.75, -3.13, 6.98], [-5.61, -5.41, 6.98], [-1.57, -1.28, 8.82], [-4.41, -1.56, 8.82], [-5.69, -5.69, 8.97], [-2.85, -2.83, 8.97], [-4.13, -4.4, 9.16], [-12.64, 1.56, 9.17], [-5.59, -2.85, 11.05], [-14.11, 0.01, 11.04], [-2.87, -2.63, 10.99], [-11.38, 5.47, 10.99], [-12.61, 1.58, 12.92], [-4.1, -4.42, 12.86], [-2.84, -2.84, 13.02], [-5.67, -5.69, 13.02], [-4.43, -1.58, 13.13], [-1.59, -1.26, 13.16], [-11.41, 2.82, 15.14], [-2.9, 0.0, 15.14], [-2.92, -3.0, 15.02], [-5.58, -5.53, 15.02], [-1.47, -1.41, 16.9], [-4.29, -1.42, 17.02], [-5.73, -5.66, 16.98], [-2.87, -2.86, 16.99], [-4.29, -4.26, 17.13], [-12.81, 1.42, 17.04], [-5.83, -8.62, 7.15], [-8.66, -5.59, 7.14], [-8.43, -8.81, 6.98], [-5.61, 0.28, 6.98], [-7.25, -6.96, 8.82], [-10.08, -7.25, 8.82], [-5.69, -0.01, 8.97], [-8.53, -8.52, 8.97], [-4.13, 1.28, 9.16], [-6.96, -9.8, 9.17], [-11.27, -8.53, 11.05], [-2.76, 0.01, 11.04], [-8.55, -8.32, 10.99], [-5.7, -5.9, 10.99], [-6.94, -9.79, 12.86], [-4.1, 1.26, 12.89], [-8.51, -8.53, 13.02], [-5.67, -0.01, 13.03], [-10.1, -7.27, 13.17], [-7.26, -6.94, 13.17], [-5.71, -8.52, 15.14], [-8.57, -5.66, 15.13], [-8.49, -8.75, 15.01], [-5.68, 0.12, 15.03], [-7.12, -7.09, 16.9], [-9.97, -7.11, 16.9], [-5.72, 0.03, 17.04], [-8.55, -8.51, 16.97], [-4.29, 1.44, 17.12], [-7.13, -9.95, 17.11], [-11.5, -2.94, 7.15], [-2.98, -5.59, 7.14], [-14.1, -3.13, 6.98], [-5.61, -11.09, 6.98], [-12.92, -1.28, 8.82], [-4.41, -7.25, 8.82], [-0.02, -0.01, 8.97], [-14.21, -2.83, 8.97], [-15.48, -4.4, 9.16], [-12.64, -4.12, 9.17], [-5.59, -8.53, 11.05], [-14.11, -5.68, 11.04], [-14.22, -2.63, 10.99], [-11.38, -0.21, 10.99], [-12.61, -4.1, 12.89], [-15.44, -4.42, 12.89], [-14.19, -2.84, 13.03], [-11.35, 5.68, 13.03], [-4.43, -7.28, 13.13], [-12.95, -1.25, 13.13], [-11.41, -2.82, 15.15], [-2.89, -5.7, 15.15], [-14.18, -2.97, 15.03], [-5.67, -11.14, 15.01], [-12.81, -1.41, 17.02], [-4.3, -7.11, 17.01], [-0.05, -0.0, 16.97], [-14.23, -2.86, 17.04], [-15.64, -4.27, 17.12], [-12.8, -4.26, 17.13], [-12.82, -7.1, 26.37], [-11.4, 2.85, 23.29], [-8.64, 0.08, 19.46], [-5.8, -2.92, 19.46], [-7.15, -9.94, 26.37], [-5.73, 0.0, 23.29], [-2.79, -0.07, 19.45], [-14.15, 0.08, 19.46], [-9.98, -1.41, 26.37], [-14.24, -2.84, 23.29], [-11.3, -2.92, 19.46], [-11.32, -8.44, 19.45], [-4.31, -4.25, 26.37], [-8.56, -5.68, 23.29], [-5.8, -8.44, 19.45], [-14.31, -5.77, 19.45]], "largest_force_eV_per_A": 0.029}, "notes_on_the_results": {"warnings": ["The joined cell has rearranged, moving an atom of Cs in Cs by 4.5 Å, and another search could end elsewhere."]}, "run_times": ["structure search with the learned potential PET-MAD and D3 (166 atoms): 511 s on 16 vCPUs (AMD EPYC).", "r²SCAN+rVV10 relaxation of a slab in our DFT code, 5 runs (16 to 166 atoms): 44 to 2,285 s each on 16 vCPUs (AMD EPYC, Intel Xeon).", "r²SCAN+rVV10 single point of a slab in our DFT code, 2 runs (166 atoms): 838 to 1,108 s each on 60 vCPUs (Intel Xeon).", "r²SCAN+rVV10 single point of a slab in our DFT code, 3 runs (16 to 150 atoms): 91 to 2,083 s each on 16 vCPUs (AMD EPYC, Intel Xeon)."]}